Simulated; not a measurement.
{"formula": "CsPuGeS4", "space_group": "P-1", "property": "band gap", "method": {"name": "HSE06, without phonons or spin–orbit coupling", "program": "dft", "known_error": "We have no test on such magnets, and in our tests on four magnetic dioxides of actinides HSE06 missed the measured gap by 0.3 eV on average."}, "notes": ["Spin–orbit coupling, which is left out, splits a partly filled f shell, and may change this gap markedly.", "Coordinates of k are in the reciprocal axes of the conventional cell.", "The remaining notes are on the crystal's structure and ground state.", "A partly filled 5f shell has several states in r²SCAN, and a calculation can end in one that is up to 0.1 eV per atom above the lowest, with another gap and another ranking of the magnetic orders. An order of the 5f electrons can distort a crystal far more here than it really does: in our tests it strained a cubic one by 3.5%.", "r²SCAN puts the filled 5f levels of plutonium too high and the empty ones too low, so the real gap may be much wider than r²SCAN's.", "r²SCAN+rVV10 can choose the wrong magnetic order, or give one to a crystal that really has none."], "caution": "The crystal's structure or ground state is in some doubt; see the notes after the results.", "structure": {"cell": {"a": 6.565, "b": 6.762, "c": 9.338, "alpha": 89.41, "beta": 71.04, "gamma": 83.78}, "sites": [["Cs", "2i", 0.2374, 0.2513, 0.0595], ["Pu", "2i", 0.2673, 0.2913, 0.5473], ["Ge", "2i", 0.2838, 0.7496, 0.3305], ["S", "2i", 0.0776, 0.7227, 0.5696], ["S", "2i", 0.0799, 0.7668, 0.1851], ["S", "2i", 0.4731, 0.5172, 0.7149], ["S", "2i", 0.4902, 0.9926, 0.3097]], "relaxed_in": "r²SCAN+rVV10", "starting_structure": "a calculated one from the Alexandria database"}, "values": {"band_gap_eV": 2.9, "gap_type": "direct", "valence_top_at": "Γ", "conduction_bottom_at": "Γ", "least_direct_gap_eV": 2.9, "band_gap_with_spin_orbit_eV": null}, "ground_state": {"method": "r²SCAN+rVV10", "program": "dft", "energy_above_hull_meV_per_atom": 0, "band_gap_eV": 0.82, "band_gap_with_spin_orbit_eV": 0.65, "magnetic_order": "ferromagnetic", "kind_of_order_is_decided_in_this_method": false}, "notes_on_the_results": {"notes": ["Both edges belong to the majority spin.", "The conduction bands are as low at a point near k = (0.08, 0.17, 0.32), to within 0.01 eV.", "HSE06 with spin–orbit coupling isn't set up here for magnets. The change that the coupling makes in r²SCAN+rVV10 would leave a gap of 2.72 eV, but what it does to this partly filled shell there needn't hold in HSE06.", "The remaining notes are on the crystal's structure and ground state.", "The crystal's relaxation began in space group P2_1/m with 14 atoms in the primitive cell, and didn't keep that symmetry.", "The ground state's moments on plutonium are the spins alone, without the orbital moments that spin–orbit coupling brings. The real moments on plutonium, and their order, may be quite different, or they may vanish.", "The magnetic order is undecided, since an order that lay near or below parallel spins in rougher runs has no final run on this structure."]}, "run_times": {"this_property": ["HSE06 single point with band energies, with its SCF unconverged, 2 runs (14 atoms, 18 k-points, bands at 7 k-points, spin-polarised): 1.8 to 2.9 min each on 16 vCPUs (Intel Xeon).", "PBEsol+U single point, 2 runs (14 atoms, 12 k-points, spin-polarised): 29 to 87 s each on 4 vCPUs (Intel Xeon).", "PBEsol+U search for the lowest filling of the orbitals (14 atoms, 12 k-points, spin-polarised, light settings): 2.3 min on 4 vCPUs (Intel Xeon).", "HSE06 single point with band energies (14 atoms, 18 k-points, bands at 7 k-points, spin-polarised): 10 min on 16 vCPUs (AMD EPYC).", "Together these used 4.2 vCPU-hours."]}}